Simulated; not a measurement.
{"formula": "Cu13Zn3", "space_group": "P-6m2", "property": "relaxed structure and formation energy", "method": {"name": "r²SCAN", "program": "dft", "known_error": "On alloys and other crystals with few anions or none in our tests, it missed measured formation enthalpies by 0.05 eV per atom and volumes by 1.5% on average. Its competing phases and elements may have used any of our builds. Put on one zero, their energies agreed within 0.13 meV per atom in nine of ten, but about one magnetic run in fifty ended in another state."}, "notes": ["A learned potential took the relaxation's first steps, and DFT finished it. No distortion of lower symmetry was looked for, except any that an order of spins or orbitals brings, so the crystal may be unstable against one.", "The hull is built from a list of measured and predicted phases of these elements, in the same method. Most of those were relaxed by a learned potential and then loosely by DFT, which in a few left the potential's cell as it was.", "In our tests the cohesive energies of 22 transition metals missed by 0.4 eV per atom on average, and a compound carries its elements' errors in proportion.", "The states at the Fermi level are averaged over about 0.1 eV.", "A label such as Cu1 counts that element's sites, in the structure's order.", "The formation energy is relative to fcc Cu and hcp Zn.", "Our list of phases has no other structure of this formula, so none was compared."], "structure": {"cell": {"a": 5.116, "c": 8.318}, "sites": [["Cu", "1a", 0, 0, 0], ["Cu", "3j", 0.4982, 0.5018, 0], ["Cu", "3k", 0.8351, 0.1649, 0.5], ["Cu", "6n", 0.1661, 0.8339, 0.2487], ["Zn", "1d", "1/3", "2/3", 0.5], ["Zn", "2i", "2/3", "1/3", 0.2495]], "relaxed_in": "r²SCAN", "before_relaxation": {"source": "a calculated one from the Alexandria database", "space_group": "P-6m2", "cell": {"a": 5.175, "c": 8.485}, "sites": [["Cu", "1a", 0, 0, 0], ["Cu", "3j", 0.4983, 0.5017, 0], ["Cu", "3k", 0.8349, 0.1651, 0.5], ["Cu", "6n", 0.166, 0.834, 0.2482], ["Zn", "1d", "1/3", "2/3", 0.5], ["Zn", "2i", "2/3", "1/3", 0.2488]]}}, "values": {"formation_energy_eV_per_atom": -0.055, "energy_above_hull_meV_per_atom": 2, "cohesive_energy_eV_per_atom": 3.49, "band_gap_eV": 0.0, "states_at_fermi_level_per_eV_per_atom": 0.26, "unenhanced_sommerfeld_coefficient_mJ_per_K2_per_mol_of_atoms": 0.62, "density_g_per_cm3": 9.0, "volume_Å3_per_atom": 11.78, "magnetic_order": "none", "dimensions_of_bonding": 3, "is_polar": false, "nearest_neighbours_Å": {"Cu–Cu": 2.53, "Cu–Zn": 2.56}, "neighbours": {"Cu1": "12 Cu (6 at 2.54 and 6 at 2.56 Å) [anticuboctahedron]", "Cu2": "10 Cu at 2.53 to 2.59 Å and 2 Zn at 2.56 Å [anticuboctahedron]", "Cu3": "8 Cu (2 at 2.53, 4 at 2.55 and 2 at 2.59 Å) and 4 Zn at 2.56 Å [anticuboctahedron]", "Cu4": "9 Cu (3 at 2.54, 4 at 2.55 and 2 at 2.57 Å) and 3 Zn at 2.56 Å [cuboctahedron]", "Zn1": "12 Cu at 2.56 Å [anticuboctahedron]", "Zn2": "12 Cu at 2.56 Å [cuboctahedron]"}, "shortest_distances_of_other_pairs_Å": {"Zn–Zn": 3.61}, "lowest_mixture_of_other_formulas": [{"formula": "Cu3Zn", "space_group": "Pm-3m", "share_of_atoms": 0.75, "formation_energy_eV_per_atom": -0.076, "structure_is_by_analogy": true}, {"formula": "Cu", "share_of_atoms": 0.25}], "energy_above_that_mixture_meV_per_atom": 2}, "notes_on_the_results": {"notes": ["The relaxed crystal is itself among the listed phases, one from Alexandria.", "No lower state came from starting with parallel spins."]}, "run_times": {"relaxation_and_ground_state": ["The learned potential PET-MAD, first guess at the structure, which DFT may not use (16 atoms): 10 s on 4 vCPUs (AMD EPYC).", "r²SCAN single point, 5 runs (16 atoms): from 25 s (245 k-points, light settings) to 65 s (600 k-points) on 4 vCPUs (Intel Xeon), summing to 4.2 min.", "r²SCAN relaxation, 2 runs (16 atoms): 18 s (320 k-points, 5 steps) and 54 s (600 k-points, 6 steps) on 16 vCPUs (Intel Xeon).", "r²SCAN single point with band energies (16 atoms, 320 k-points, bands at 125 k-points): 1.7 min on 16 vCPUs (Intel Xeon).", "Together these used 64 vCPU-minutes."]}}